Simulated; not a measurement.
{"formula": "Y2Cu", "space_group": "C2/m", "property": "relaxed structure and formation energy", "method": {"name": "r²SCAN", "program": "dft", "known_error": "On alloys and other crystals with few anions or none in our tests, it missed measured formation enthalpies by 0.05 eV per atom and volumes by 1.5% on average. Its competing phases and elements may have used any of our builds. Put on one zero, their energies agreed within 0.13 meV per atom in nine of ten, but about one magnetic run in fifty ended in another state."}, "notes": ["A learned potential took the relaxation's first steps, and DFT finished it. No distortion of lower symmetry was looked for, except any that an order of spins or orbitals brings, so the crystal may be unstable against one.", "The hull is built from a list of measured and predicted phases of these elements, in the same method. Most of those were relaxed by a learned potential and then loosely by DFT, which in a few left the potential's cell as it was.", "In our tests the cohesive energies of 22 transition metals missed by 0.4 eV per atom on average, and a compound carries its elements' errors in proportion.", "The states at the Fermi level are averaged over about 0.1 eV.", "A label such as Y1 counts that element's sites, in the structure's order.", "The formation energy is relative to hcp Y (ferromagnetic in r²SCAN, unlike the real metal; the moments lower that metal by about 40 meV per Y atom) and fcc Cu.", "r²SCAN can give a metal moments that are too large, or that the real one lacks, and can choose the wrong order."], "caution": "Some of these results are doubtful; see the notes after them.", "values": {"formation_energy_eV_per_atom": -0.14, "energy_above_hull_meV_per_atom": 21, "cohesive_energy_eV_per_atom": 4.19, "band_gap_eV": 0.0, "states_at_fermi_level_per_eV_per_atom": 0.81, "unenhanced_sommerfeld_coefficient_mJ_per_K2_per_mol_of_atoms": 1.91, "density_g_per_cm3": 5.21, "volume_Å3_per_atom": 25.62, "magnetic_order": "ferromagnetic", "kind_of_order_is_decided_in_this_method": false, "net_moment_μB_per_formula_unit": 0.72, "dimensions_of_bonding": 3, "is_polar": false, "nearest_neighbours_Å": {"Cu–Cu": 2.67, "Y–Cu": 2.86}, "neighbours": {"Y1": "4 Cu (2 at 2.86 and 2 at 3.02 Å) and 10 Y at 3.65 to 3.76 Å", "Y2": "3 Cu (2 at 2.93 and 1 at 2.95 Å) and 10 Y at 3.53 to 3.68 Å", "Cu": "1 Cu at 2.67 Å and 7 Y at 2.86 to 3.02 Å"}, "lowest_mixture_of_other_formulas": [{"formula": "YCu", "space_group": "Pnma", "share_of_atoms": 0.667, "formation_energy_eV_per_atom": -0.242, "structure_is_from": "the Materials Project"}, {"formula": "Y", "share_of_atoms": 0.333}], "energy_above_that_mixture_meV_per_atom": 21}, "structure": {"cell": {"a": 12.645, "b": 3.667, "c": 8.202, "beta": 126.05}, "sites": [["Y", "4i", 0.0912, 0, 0.3853], ["Y", "4i", 0.3387, 0, 0.93], ["Cu", "4i", 0.3811, 0, 0.3243]], "relaxed_in": "r²SCAN", "before_relaxation": {"source": "a calculated one from the Alexandria database", "space_group": "C2/m", "cell": {"a": 12.619, "b": 3.73, "c": 8.114, "beta": 126.74}, "sites": [["Y", "4i", 0.0976, 0, 0.3866], ["Y", "4i", 0.3431, 0, 0.9361], ["Cu", "4i", 0.3792, 0, 0.326]]}}, "notes_on_the_results": {"notes": ["Another structure of this formula, one built by analogy with a form of Y₂Au, in space group Pnma, lies 18 meV per atom below the crystal. That structure has a formation energy of −0.159 eV per atom and 24.7 Å³ per atom, and is listed with 12 atoms in its primitive cell. On its own mesh of k-points, that structure's gap is zero in r²SCAN.", "The magnetic order is undecided, since a rougher run with opposed spins, which are slight within the atomic spheres, ended near or below parallel spins and wasn't followed up."]}, "run_times": {"relaxation_and_ground_state": ["The learned potential PET-MAD, first guess at the structure, which DFT may not use (6 atoms): 18 s on 4 vCPUs (Intel Xeon).", "r²SCAN single point, 10 runs (6 atoms): from 15 s (240 k-points, light settings) to 57 s (240 k-points, spin-polarised, light settings) on 4 vCPUs (Intel Xeon), summing to 5.5 min.", "r²SCAN single point, 3 runs (spin-polarised): from 10 s (12 atoms, 120 k-points, light settings) to 25 s (12 atoms, 144 k-points, light settings) on 16 vCPUs (AMD EPYC), summing to 48 s.", "r²SCAN relaxation, 2 runs (6 atoms, 240 k-points): 13 s (8 steps) and 14 s (spin-polarised, 6 steps) on 16 vCPUs.", "r²SCAN single point with band energies (6 atoms, 648 k-points, bands at 377 k-points, spin-polarised): 25 s on 16 vCPUs (AMD EPYC).", "Together these used 50 vCPU-minutes."]}}